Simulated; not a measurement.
{"formula": "ZnCrN2", "space_group": "I-42d", "property": "magnetic ground state among collinear orders", "method": {"name": "r²SCAN", "program": "dft", "known_error": "On metals of V to Ni other than oxides and halides in our tests, it told rightly whether a magnet has a net moment or is an antiferromagnet in 82 of 96, made strong magnets' net moments 14% too large on average, and gave moments to 13 of 22 that have no magnetic order. Its competing phases and elements may have used any of our builds. Put on one zero, their energies agreed within 0.13 meV per atom in nine of ten, but about one magnetic run in fifty ended in another state."}, "notes": ["The moments are spins alone, and a site's is that within a sphere whose radius is about 0.4 of its atom's shortest bond.", "The polarisation is averaged over about 0.1 eV.", "r²SCAN can give a metal moments that are too large, or that the real one lacks, and can choose the wrong order."], "caution": "Some of these results are doubtful; see the notes after them.", "values": {"magnetic_order": "ferromagnetic", "kind_of_order_is_decided_in_this_method": true, "net_moment_μB_per_formula_unit": 2.0, "magnetisation_T": 0.52, "site_moments_μB": {"Cr": 1.69, "N": -0.08}, "spin_polarisation_at_fermi_level_percent": 99, "whole_band_gap_of_the_insulating_spin_eV": 1.96, "list_of_orders": [{"order": "parallel spins", "energy_meV_per_magnetic_atom": 0}, {"order": "spins opposed in 1/4 of the Cr–Cr pairs at 3.16 Å, half at 4.48 Å and 3/4 at 7.06 Å", "energy_meV_per_magnetic_atom": 40}, {"order": "spins opposed in 1/4 of the Cr–Cr pairs at 3.16 Å, half at 4.48 Å and 1/4 at 7.06 Å", "energy_meV_per_magnetic_atom": 41}, {"order": "spins opposed in half of the Cr–Cr pairs at 3.16 Å, all at 4.48 Å and half at 7.06 Å", "energy_meV_per_magnetic_atom": 75}, {"order": "spins opposed in all of the Cr–Cr pairs at 3.16 Å, none at 4.48 Å and all at 7.06 Å (1.3 μB on Cr)", "energy_meV_per_magnetic_atom": 163}]}, "structure": {"cell": {"a": 4.48, "c": 8.92}, "sites": [["Zn", "4a", 0, 0, 0], ["Cr", "4b", 0, 0, 0.5], ["N", "8d", 0.2828, 0.25, 0.125]], "relaxed_in": "r²SCAN", "starting_structure": "a calculated one from the Alexandria database"}, "ground_state": {"method": "r²SCAN", "program": "dft", "energy_above_hull_meV_per_atom": 56}, "notes_on_the_results": {"notes": ["By their coarse meshes of k-points, the list's energies can be several meV off.", "This is the lowest state found from 13 collinear starts. The list's distances and energies, per Cr, are from rougher runs with fewer k-points, on the structure relaxed from parallel spins. With the two compared states relaxed and with the full k-points, the best other state lies 38 meV per Cr higher. The list leaves out further states, from +78 up.", "It is a half-metal, with its gap in the minority spin.", "The ground state's bands, in r²SCAN, touch or overlap only slightly, and that functional can close a real gap."]}}